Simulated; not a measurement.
{"formula": "NpSe4Br6", "space_group": "P-1", "property": "orbital make-up of the electronic states", "method": {"name": "r²SCAN+rVV10, with Löwdin's projections of the states", "program": "our DFT code", "known_error": "In our tests on 61 crystals, our DFT code and VASP agreed within 0.05 eV on a centre and 1 point on a share nine times in ten, but another choice of orbitals often changes a share by 10 to 60% of itself, and typically moves a centre by 0.1 eV, or by 0.3 for an early metal's d and 0.7 for a metal's p."}, "notes": ["Our DFT code projects the states on free atoms' orbitals, made orthogonal by Löwdin's method, and our own script averages over energy, so counts and shares are approximate.", "A shell's centre is the mean energy of the middle 80% of its filled states, over all its element's atoms, and its marks are the means around their 10% and 90% points. Its count includes its share of the bonds, so a formally empty shell has one too.", "Energies are from the valence-band top, and states are counted down to −12 eV, or −17 for Np 6d, Se 4p and Br 4p. A shell may have gaps between its marks, so its centre is a mean and needn't be a level. Weight in a distant band can pull a mark far out, and the centre too.", "In reality the 5f states of Np are much changed by spin–orbit coupling and by correlation, which are left out, so their figures are only a rough guide.", "The shares of the highest filled and the lowest empty state are means over any states that are degenerate with them. Those within 0.3 eV can differ, since a flatter band nearby can outweigh that state.", "The rest of the states lies in shells that aren't named, such as most elements' outer s, or in no orbital, as between the atoms. Most metals' empty p shells aren't projected on, so their neighbours' counts and shares take in part of that weight.", "The d shell of Np is wide enough to take in part of the neighbours' states, so its weight in the filled states can be too high.", "These states are calculated without spin–orbit coupling, which would split Br 4p and Se 4p.", "The remaining notes are on the crystal's structure and ground state.", "A partly filled 5f shell has several states in r²SCAN, and a calculation can end in one that is up to 0.1 eV per atom above the lowest, with another gap and another ranking of the magnetic orders.", "The ground state's moments on neptunium are the spins alone, without the orbital moments that spin–orbit coupling brings. The real moments on neptunium, and their order, may be quite different, or they may vanish.", "r²SCAN puts the filled 5f levels of neptunium too high and the empty ones too low, so the real gap may be much wider than r²SCAN's, as it was by 1.5 to 2 eV in our tests of three dioxides.", "r²SCAN+rVV10 can choose the wrong magnetic order, or give one to a crystal that really has none."], "caution": "The crystal's structure or ground state is in some doubt; see the notes after the results.", "values": {"filled_shells": {"Np 6d": {"electrons_per_atom": 2.2, "centre_eV": null, "lower_mark_eV": null, "upper_mark_eV": -1.6}, "Np 5f": {"electrons_per_atom": 3.9, "centre_eV": -0.87, "lower_mark_eV": -1.8, "upper_mark_eV": -0.3}, "Se 4p": {"electrons_per_atom": 3.8, "centre_eV": null, "lower_mark_eV": null, "upper_mark_eV": -1.1}, "Br 4p": {"electrons_per_atom": 5.3, "centre_eV": -1.86, "lower_mark_eV": -3.1, "upper_mark_eV": -0.9}}, "shares_within_0.3_eV_of_the_valence_band_top_percent": {"Np 5f": 56, "Br 4p": 35, "Se 4p": 7, "the rest": 1}, "shares_within_0.3_eV_of_the_conduction_band_bottom_percent": {"Se 4p": 88, "Br 4p": 8, "Np 5f": 2, "Np 6d": 1, "the rest": 1}, "shares_of_the_highest_filled_state_percent": {"Br 4p": 44, "Np 5f": 36, "Se 4p": 19, "the rest": 1}, "shares_of_the_lowest_empty_state_percent": {"Se 4p": 94, "Br 4p": 3, "Np 6d": 1, "the rest": 2}, "other_spins_edge_below_the_valence_band_top_eV": 0.46, "other_spins_edge_above_the_conduction_band_bottom_eV": 0.02, "top_and_bottom_have_opposite_spins": false}, "structure": {"cell": {"a": 7.002, "b": 6.764, "c": 7.704, "alpha": 99.78, "beta": 92.98, "gamma": 99.96}, "sites": [["Np", "1a", 0, 0, 0], ["Se", "2i", 0.2878, 0.37, 0.5289], ["Se", "2i", 0.4584, 0.6978, 0.6395], ["Br", "2i", 0.0659, 0.6344, 0.8122], ["Br", "2i", 0.1758, 0.9238, 0.3107], ["Br", "2i", 0.3511, 0.1939, 0.9223]], "relaxed_in": "r²SCAN+rVV10", "starting_structure": "a guess, made by putting other elements into another crystal's structure, and relaxing or resizing it with learned potentials"}, "ground_state": {"method": "r²SCAN+rVV10", "program": "our DFT code", "energy_above_hull_meV_per_atom": 0, "magnetic_order": "ferromagnetic", "kind_of_order_is_decided_in_this_method": false}, "notes_on_the_results": {"notes": ["Part of Np 6d lies far down, among the s bands, which pull its lower mark down to −14.2 eV, and can pull its centre too, which comes out at −4.32 eV, so neither is given as a value.", "Part of Se 4p lies far down, among the s bands, which pull its lower mark down to −8.5 eV, and can pull its centre too, which comes out at −3.65 eV, so neither is given as a value.", "The remaining notes are on the crystal's structure and ground state.", "The crystal's relaxation moved far from the starting structure.", "The magnetic order is undecided, since the lowest states are too close to rank with confidence.", "The gap depends on the order: in r²SCAN+rVV10 and on the same k-points, another state, with opposed spins and no net moment, has a gap that is 0.14 eV wider."]}, "run_times": {"this_property": ["Our DFT code, r²SCAN+rVV10 single point with density of states (11 atoms, 100 k-points, 576-point k-mesh for the density of states, spin-polarised): 3.3 min on 16 vCPUs (Intel Xeon)."]}}